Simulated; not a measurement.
{"step": "CH2CCO* → CH2C* + CO*", "face": "Rh(111)", "about": "Part of a network of reactions for the thermal atomic layer deposition of Rh on itself. The slab was cut from the crystal at rev-vdW-DF2's lattice (a = 3.811 Å), and is 6.6 Å thick, with its lowest 50% of atoms held. In rev-vdW-DF2's tests of this slab with Cl, CO and an adatom, a finer k-mesh than the energies' moved an energy of adsorption by up to 0.01 eV (0.6%), a wider cell (where the site was the same) by 0.04 eV (2.1%), and more held layers by 0.06 eV (3.0%), where the percentages are of those energies' mean size. The clean slab has no moment in rev-vdW-DF2, but r²SCAN+rVV10 has a magnetic state that is 3 meV an atom lower, which isn't used.", "method": "Plane-wave PAW DFT in our DFT code. rev-vdW-DF2 made the structures and vibrations, from starts that learned potentials proposed, and r²SCAN+rVV10, optB88-vdW and RPBE are single points on those structures. optB88-vdW is close kin to rev-vdW-DF2, so their agreement shows little, and RPBE has no dispersion, so it binds large fragments too weakly. A star marks what is adsorbed. Each fragment is alone in its cell on a clean face, where a film that grows is crowded and rough. Energies are electronic, with no zero-point energy unless they say so. The slab is Rh64, with its lowest 32 atoms held, in a cell of 1.01 nm² by 22.5 Å, with a dipole correction. Its k-mesh is 2×2 shifted for structures and 3×3 shifted for energies, which are extrapolated from a Gaussian smearing of 0.2 eV. Each energy had a search for lower electronic states. rev-vdW-DF2's also tested for a magnet, and the other methods have spin only where it found one. Wavenumbers are with the slab held still, so by the reduced mass the stretch of a bond to one of its atoms is too low, by up to about half where that atom is much the lighter. Reactants and products are each at their lowest found, and apart, from runs that aren't among those timed here. Free molecules and solids were relaxed in rev-vdW-DF2 too, in cells and meshes of their own, and each method has one cutoff for them and the slab. Atoms count as bonded within 1.22 times the sum of their covalent radii plus 0.1 Å, and hollows of different stacking aren't told apart.", "search": "The learned potential PET-MAD began 18 scans and 40 guesses with the bonds half made, and refined the lowest, which it also tried at 24 other places. Another learned potential climbed from 32 copies of the lowest tops. DFT tried 4 of the lowest paths, and a lower one may exist. Moves between sites and conformers are taken to be faster than the step. One calculator jumped between all these structures, which is the likely cause of any warning on its trajectory's energy.", "known_errors": ["Against 15 barriers of small molecules on Ru, Rh, Ir and NiAl, derived from measurements (three are those of functionals that match molecular beams, one of them RPBE), the mean absolute error was 0.41 eV (46% of the mean size) in rev-vdW-DF2, 0.50 (55%) in r²SCAN+rVV10, 0.35 (39%) in optB88-vdW and 0.16 (18%) in RPBE. On average rev-vdW-DF2 put the 7 from the gas 0.56 eV (77%) too low, the 5 splittings on the surface 0.29 eV (31%) too low and the 3 recombinations 0.28 eV (22%) too high. In rev-vdW-DF2, 29 differences between them of over 0.2 eV (0.87 on average) were 58% off, and 86% had the right sign. So rev-vdW-DF2 missed our pass mark (0.2 eV and 25%, with differences under 50% off and 85% right in sign). RPBE met it. Trends between faces are barely tested. No measured case had a halogen, a precursor or a large ligand, or was on Mo or a silicide.", "A random 162 steps were searched again on PET-MAD alone, about three times as hard and from another seed. In rev-vdW-DF2 its top was over 0.1 eV lower (about 14% of a typical barrier) in 24, and that much higher in 11. Only 10 of the lower ones were converged saddles that lead to the products, and those were at most 0.5 eV lower.", "As a test of the program alone, VASP made r²SCAN+rVV10 single points on the same structures for 1099 steps of smaller fragments without spin. Its barriers differed from our DFT code's by a mean 0.004 eV (0.6% of their mean size), and by at most 0.03."], "outcome": "The top is a saddle that was converged on DFT's forces, with a negative curvature along its mode. DFT relaxations from its two sides gave the structures before and after it. Those could stop at 0.05 eV/Å, so either may be a shelf and no true minimum.", "top_above_the_reactants_eV": {"rev-vdW-DF2": 0.16, "r²SCAN+rVV10": 0.1, "optB88-vdW": 0.22, "RPBE": 0.21, "range": "0.12 eV, 70% of their mean size (0.12 eV without RPBE)"}, "top_above_the_free_molecule_eV": {"rev-vdW-DF2": -2.95, "r²SCAN+rVV10": -3.34, "optB88-vdW": -2.77, "RPBE": -1.86, "range": "1.48 eV, 54% of their mean size (0.57 eV without RPBE)", "signs": "agree"}, "reaction_energy_eV": {"rev-vdW-DF2": -1.23, "r²SCAN+rVV10": -1.4, "optB88-vdW": -1.18, "RPBE": -1.18, "range": "0.22 eV, 18% of their mean size (0.22 eV without RPBE)", "signs": "agree"}, "rates": {"about": "By transition-state theory, at kT/h over the highest in free energy of the top and the two sides, with no tunnelling, diffusion or count of equivalent paths. Where two fragments meet, a constant is per site, and is to be multiplied by both coverages. The adsorbate's atoms vibrate harmonically on a rigid slab, with imaginary modes and those under 50 cm⁻¹ raised to that, which understates the entropy of what is loosely bound.", "°C": [200, 300, 400], "forward": {"rev-vdW-DF2_zero_point_change_to_the_top_eV": -0.05, "rev-vdW-DF2_prefactor_over_the_top_at_300_°C_per_s": "7.0e+12", "log10_rate_constant_per_s": {"rev-vdW-DF2": [11.6, 11.9, 12.1], "r²SCAN+rVV10": [12.2, 12.3, 12.5], "optB88-vdW": [11.0, 11.4, 11.6], "RPBE": [11.1, 11.4, 11.7], "range": [1.2, 0.9, 0.9], "range_without_RPBE": [1.2, 0.9, 0.9]}}, "backward": {"rev-vdW-DF2_zero_point_change_to_the_top_eV": -0.02, "rev-vdW-DF2_prefactor_over_the_top_at_300_°C_per_s": "1.0e+13", "log10_rate_constant_per_s": {"rev-vdW-DF2": [-1.5, 1.0, 2.8], "r²SCAN+rVV10": [-2.8, 0.0, 1.9], "optB88-vdW": [-1.6, 0.9, 2.8], "RPBE": [-1.5, 1.0, 2.8], "range": [1.3, 1.0, 0.9], "range_without_RPBE": [1.3, 1.0, 0.9]}}, "from_the_gas": {"about": "Of an ideal gas that is trapped at every collision, and then either leaves or takes this step, on 15 sites a nm².", "collisions_per_site_and_s_at_10_Pa": [11000.0, 10000.0, 9200.0], "log10_chance_per_collision": {"rev-vdW-DF2": [0.0, 0.0, 0.0], "r²SCAN+rVV10": [0.0, 0.0, 0.0], "optB88-vdW": [0.0, 0.0, 0.0], "RPBE": [0.0, 0.0, 0.0], "range": [0.0, 0.0, 0.0], "range_without_RPBE": [0.0, 0.0, 0.0]}}}, "in_rev-vdW-DF2": {"apart": {"CH2CCO*": "C to 1 Rh (×2); C to 2 Rh", "CH2C*": "C to 3 Rh; C to 1 Rh", "CO*": "C to 3 Rh"}, "along_the_path": {"before": {"eV_against_the_top_on_the_structures_mesh": -0.12, "parting_C4–C5_Å": 1.45, "bonded": "C to 1 Rh (×2); C to 2 Rh"}, "top": {"eV_against_the_top_on_the_structures_mesh": 0.0, "parting_C4–C5_Å": 1.64, "bonded": "C to 1 Rh; C to 3 Rh; C to 2 Rh"}, "after": {"eV_against_the_top_on_the_structures_mesh": -1.29, "parting_C4–C5_Å": 2.9, "bonded": "C to 1 Rh; C to 3 Rh (×2)"}}, "at_the_top": {"bonds_to_the_slab_Å": {"C1–Rh(s)": [2.16], "C4–Rh(s)": [1.98, 2.07, 2.21], "C5–Rh(s)": [2.07, 2.17]}, "own_bonds_Å": {"C1–H2": 1.1, "C1–H3": 1.09, "C1–C4": 1.43, "C4–C5": 1.64, "C5–O6": 1.2}, "bader_charge_e": -0.45, "bader_charges_e": {"C1": -0.07, "H2": 0.06, "H3": 0.07, "C4": -0.29, "C5": 0.81, "O6": -1.03}, "work_function_eV": {"clean": 5.43, "with_it": 5.48}, "d_band_centre_of_the_bonded_atoms_when_clean_eV": -1.77, "largest_move_of_a_slab_atom_Å": 0.14, "wavenumbers_cm-1": "368i 72 153 178 220 339 348 405 416 586 622 889 967 1188 1394 1641 2989 3070", "structure_Å": "C1 0.00 0.00 2.19; H2 -0.92 0.21 2.75; H3 0.92 0.36 2.66; C4 0.06 -1.18 1.38; C5 -0.42 -2.72 1.69; O6 -0.64 -3.11 2.81; Rh(s) -0.04 0.63 0.12; Rh(s) -1.45 -1.72 0.08; Rh(s) 1.42 -1.75 0.06; Rh(s) -0.03 -4.02 0.13"}}, "notes": ["No barrier was sought between the gas and its adsorbed state."], "run_times": ["a search for a fragment's poses with the learned potential PET-MAD (70 atoms): 404 s on 16 vCPUs (AMD EPYC).", "a search for a step's saddles with the learned potential PET-MAD (70 atoms): 320 s on 16 vCPUs (AMD EPYC).", "rev-vdW-DF2 search for a saddle and its ends in our DFT code, with the learned potential PET-MAD choosing the steps, 2 runs (70 atoms): 726 to 776 s each on 16 vCPUs (AMD EPYC, Intel Xeon).", "rev-vdW-DF2 relaxation of a slab in our DFT code (64 atoms): 27 s on 16 vCPUs (AMD EPYC).", "rev-vdW-DF2 single point on a slab in our DFT code, with a search for lower electronic states, 3 runs (64 to 70 atoms): 21 to 291 s each on 16 vCPUs (AMD EPYC).", "r²SCAN+rVV10 single point on a slab in our DFT code, with a search for lower electronic states, 2 runs (64 to 70 atoms): 103 to 351 s each on 16 vCPUs (AMD EPYC, Intel Xeon).", "optB88-vdW single point on a slab in our DFT code, with a search for lower electronic states, 2 runs (64 to 70 atoms): 43 to 93 s each on 16 vCPUs (AMD EPYC, Intel Xeon).", "RPBE single point on a slab in our DFT code, with a search for lower electronic states, 2 runs (64 to 70 atoms): 26 to 38 s each on 16 vCPUs (AMD EPYC).", "searches for saddles and their ends with a learned potential, and not DFT (70 atoms): 16 s on one shared H100.", "rev-vdW-DF2 force constants of an adsorbate by finite differences in our DFT code (70 atoms): 463 s on 16 vCPUs (AMD EPYC)."]}